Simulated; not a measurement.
{"title": "First ligand exchange, on hydroxylated wurtzite ZnO(0001), with 5.6 bridging OH per nm²: GaCl₃ monomer binds at O–H and loses Cl as HCl", "sort": "first ligand exchange", "process": "Steps of this sort occur in a precursor's half-cycle of atomic layer deposition. These molecules and this surface are one of many combinations that were calculated for comparison, and need not be a working process.", "equation": "O–H* + GaCl₃ → O–GaCl₂* + HCl", "notation": "A star marks what is bound to the surface. GaCl₃ arrives as a monomer. Such compounds can form dimers or chains, and the energies leave out what it takes to part those.", "surface": "hydroxylated wurtzite ZnO(0001), with 5.6 bridging OH per nm²", "molecules": ["GaCl₃, gallium trichloride", "HCl, hydrogen chloride"], "series": [{"series": "on several surfaces: GaCl₃ monomer binds at X–H and loses Cl as HCl", "what_changes": "the surface", "here": "hydroxylated wurtzite ZnO(0001), with 5.6 bridging OH per nm²"}, {"series": "on hydroxylated wurtzite ZnO(0001), with 5.6 bridging OH per nm²: MCl₃ binds at O–H and loses Cl as HCl", "what_changes": "the central atom M", "here": "Ga (monomer)"}, {"series": "on hydroxylated wurtzite ZnO(0001), with 5.6 bridging OH per nm²: GaL₃ binds at O–H and loses L as HL", "what_changes": "the ligand L", "here": "Cl (monomer)"}], "method": {"slab": "The slab was cut from the bulk crystal, with 4 bilayers, of which the lowest 2 are held. It has one OH for every two top Zn, at places that were sought with the learned potential PET-MAD and ranked in r²SCAN+rVV10. Its back has H on half of the O, which fills its bands. The cell has r²SCAN+rVV10's own lattice constants. The slab is undoped, so the field of the crystal's spontaneous polarisation isn't screened by carriers. For this record DFT relaxed all but the 54 held atoms of the slab's 114 (Zn₄₈H₁₂O₅₄), in a periodic cell of 11.17 by 11.17 Å at 120° (1.08 nm²) that is 27.5 Å high.", "dft": "Plane-wave PAW DFT in our DFT code, with a cutoff of 540 eV (around which the plane waves fade out), the Γ point alone, Gaussian smearing of 0.01 eV and a dipole correction. Each gas is one molecule in a box, at the same cutoff. Structures were converged on r²SCAN+rVV10's own forces, to 0.03 eV/Å unless a doubt says otherwise, by our optimiser, in which a learned potential only chooses the next point. Each energy is then a single point with a search for lower electronic states, magnetic ones included. The values in HSE06-D3(BJ), rev-vdW-DF2, RPBE and ωB97M-V are such single points on r²SCAN+rVV10's structures, and not those methods' own minima or saddles. RPBE has no dispersion term, so can put a state that dispersion binds, as it does a large adsorbed molecule, far too high.", "search": "Paths were searched with the potential PET-MAD (PET-MAD-S 1.6, learned from r²SCAN without spin), with D3(BJ) added. From 16 choices of reacting atoms it relaxed 211 poses with the bonds half made, tried to climb from 40 of them to saddles, and drove the bonds from 20 other starts, and found 11 paths, repeats included. The choices were of these sorts: at an OH bonded to three Zn, with that group's own hydrogen; at an OH bonded to three Zn, with the proton of a neighbour, an OH bonded to three Zn; at an O atom bonded to four Zn, with the proton of a neighbour, an OH bonded to three Zn; at an OH bonded to three Zn, with that group's own hydrogen, from a start that also touches an O atom bonded to four Zn; at an OH bonded to three Zn, with that group's own hydrogen, from a start that also touches an OH bonded to three Zn. A second learned potential made 150 further searches for saddles and relaxed 200 poses of the adsorbed gas. The path that is given began as the second potential's proposal. 5 of the lowest paths were then tried in DFT. The record gives one that runs downhill from the gas if there is one, and otherwise the lowest, preferring those without side reactions. Each saddle has a negative curvature in DFT, and was followed down on both sides. A lower path, or another reaction altogether, may exist. Any barrier between the gas and the path's start wasn't searched for in DFT.", "zero_point_terms": "They are harmonic, from the vibrations of 13 atoms at and around the reacting bonds, with all the others held. Each is for r²SCAN+rVV10's own states, and needn't suit a method whose value is between others.", "warnings": "The optimiser's points go through the program's interface for dynamics, which can warn of a trajectory's energy whenever the search jumps to an unrelated structure. A real change of electronic state at a given structure shows against its single point, and is then listed as a doubt."}, "known_errors": ["This sort of step missed our check against measurements. Against 4 measured apparent activation energies, of silanes with silica's OH and of water with Al–CH₃, with zero-point terms added, r²SCAN+rVV10 was off by 0.27 eV on average (31% of their mean size), and too low in 2. On the same structures the error was 0.26 eV (30%) in HSE06-D3(BJ), 0.28 eV (33%) in rev-vdW-DF2, 0.48 eV (56%) in RPBE. Of 5 differences over 0.3 eV between those cases, r²SCAN+rVV10 had the right sign in 3, and was off by 0.45 eV (55%) on average. One reference was measured in supercritical CO₂, and one is our slope through two measured rates. No barrier of a metal precursor, or on a nitride, was checked. As a rough test of energies, one molecule's ligand exchanges in r²SCAN+rVV10 released this share of a whole cycle's measured heat, which includes the film's condensation: 72% for Al₂O₃.", "In 97 random steps of this kind, searched with one potential, a second search with twice the tries found a path more than 0.1 eV lower, or one with no barrier, in 16, where barriers averaged 0.9 eV. Three slower ones hadn't ended, and neither search can find a mechanism that wasn't among its routes.", "On our structures, mostly of non-metals, VASP's single points repeated 133 of r²SCAN+rVV10's barriers to 0.008 eV on average (1% of their mean size), and 159 reaction energies to 0.012 eV (1%). A finer k-mesh moved such values by under 0.01 eV on average (under 1%), and by 0.17 eV at most.", "Energies are electronic ones, extrapolated to no smearing, with no zero-point, thermal or entropy terms and no spin–orbit coupling. They hold for this slab and coverage, and the slab's size wasn't varied for this case."], "doubts": ["Some of these results are doubtful; see the notes after them."], "reacting_bonds": {"site_and_mechanism": "at an OH bonded to three Zn, with that group's own hydrogen, from a start that also touches an OH bonded to three Zn", "bonds_to_form": ["H109–Cl116", "Ga115–O103"], "bonds_to_break": ["O103–H109"], "pairs_that_the_search_drew_together": ["Ga115–O106"], "bonds_free_to_break_or_stay": ["Ga115–Cl116"]}, "outcome": "Two saddles were found on the path. The path's largest rise is from intermediate 1 to the products apart.", "values": [{"quantity": "barrier", "definition": "The energy of saddle 2 less that of intermediate 1. It's the path's largest rise from a minimum to a later saddle.", "eV": {"r²SCAN+rVV10": 1.99, "HSE06-D3(BJ)": 2.09, "rev-vdW-DF2": 1.84, "RPBE": 1.79, "ωB97M-V": 2.0}, "agreement": "The slab's 4 methods with dispersion span 0.25 eV, or 13% of r²SCAN+rVV10's value.", "zero_point_term_to_add_eV": {"r²SCAN+rVV10": -0.14}}, {"quantity": "saddle's energy from the gas", "definition": "The energy of saddle 2 less that of the reactants apart. It's negative where the saddle lies below the gas's level.", "eV": {"r²SCAN+rVV10": -1.95, "HSE06-D3(BJ)": -2.03, "rev-vdW-DF2": -1.59, "RPBE": -0.58, "ωB97M-V": -1.89}, "agreement": "The slab's 4 methods with dispersion agree on the sign, and span 0.44 eV, or 23% of r²SCAN+rVV10's value. RPBE, without dispersion, has the same sign as r²SCAN+rVV10.", "zero_point_term_to_add_eV": {"r²SCAN+rVV10": -0.06}}, {"quantity": "reverse barrier, out of an earlier well", "definition": "The energy of saddle 1 less that of intermediate 1. It's the largest such rise on the way back from the path's end. Intermediate 1 comes before the step's own change is complete, and from the path's end back to it the largest rise is only 0.03 eV in r²SCAN+rVV10.", "eV": {"r²SCAN+rVV10": 1.33, "HSE06-D3(BJ)": 1.38, "rev-vdW-DF2": 1.19, "RPBE": 1.05, "ωB97M-V": 1.31}, "agreement": "The slab's 4 methods with dispersion span 0.19 eV, or 14% of r²SCAN+rVV10's value.", "zero_point_term_to_add_eV": {"r²SCAN+rVV10": 0.01}}, {"quantity": "largest rise", "definition": "Each method's own largest rise from one state to a later one, between the reactants and the products, among the states that it calculated. In r²SCAN+rVV10 it's from intermediate 1 to the products apart.", "eV": {"r²SCAN+rVV10": 2.5, "HSE06-D3(BJ)": 2.59, "rev-vdW-DF2": 2.24, "RPBE": 1.79, "ωB97M-V": 2.49}, "agreement": "The slab's 4 methods with dispersion span 0.35 eV, or 14% of r²SCAN+rVV10's value.", "zero_point_term_to_add_eV": {"r²SCAN+rVV10": -0.16}}, {"quantity": "adsorption energy", "definition": "The energy of the adsorbed complex less that of the reactants apart. It's negative where the gas binds. The value includes a change of the surface's own, in which Zn102–O106 parted. Only places near the reacting sites were searched.", "eV": {"r²SCAN+rVV10": -3.12, "HSE06-D3(BJ)": -3.25, "rev-vdW-DF2": -2.69, "RPBE": -1.64, "ωB97M-V": -3.05}, "agreement": "The slab's 4 methods with dispersion agree on the sign, and span 0.56 eV, or 18% of r²SCAN+rVV10's value. RPBE, without dispersion, has the same sign as r²SCAN+rVV10.", "zero_point_term_to_add_eV": {"r²SCAN+rVV10": 0.07}}, {"quantity": "reaction energy", "definition": "The energy of the products apart less that of the reactants apart. It's negative where the step releases energy. The surface after was relaxed from this path's end, and may not be in its lowest form.", "eV": {"r²SCAN+rVV10": -1.43, "HSE06-D3(BJ)": -1.54, "rev-vdW-DF2": -1.18, "RPBE": -0.64, "ωB97M-V": -1.4}, "agreement": "The slab's 4 methods with dispersion agree on the sign, and span 0.36 eV, or 25% of r²SCAN+rVV10's value. RPBE, without dispersion, has the same sign as r²SCAN+rVV10.", "zero_point_term_to_add_eV": {"r²SCAN+rVV10": -0.08}}, {"quantity": "reaction energy before anything leaves", "definition": "The energy of the path's end less that of the reactants apart.", "eV": {"r²SCAN+rVV10": -1.98, "HSE06-D3(BJ)": -2.07, "rev-vdW-DF2": -1.64, "RPBE": -0.63, "ωB97M-V": -1.88}, "agreement": "The slab's 4 methods with dispersion agree on the sign, and span 0.43 eV, or 22% of r²SCAN+rVV10's value. RPBE, without dispersion, has the same sign as r²SCAN+rVV10.", "zero_point_term_to_add_eV": {"r²SCAN+rVV10": -0.04}}, {"quantity": "desorption energy of what leaves", "definition": "The energy of the products apart less that of the path's end. It includes the surface's relaxation afterwards, and no barrier to it was searched for.", "eV": {"r²SCAN+rVV10": 0.55, "HSE06-D3(BJ)": 0.53, "rev-vdW-DF2": 0.45, "RPBE": -0.02, "ωB97M-V": 0.48}, "agreement": "The slab's 4 methods with dispersion agree on the sign, and span 0.10 eV, or 18% of r²SCAN+rVV10's value.", "zero_point_term_to_add_eV": {"r²SCAN+rVV10": -0.04}}], "rate_constants": {"about": "log₁₀ of rates in s⁻¹ over one saddle at one site, by harmonic transition-state theory. Each takes its method's energies, and r²SCAN+rVV10's quantum vibrations of the atoms that the zero-point terms cover, with those under 50 cm⁻¹ raised to that. The spread is that of the methods with dispersion. It isn't the whole error, since tunnelling, other paths, anharmonic motion and the other atoms' entropy are left out. None is given where a barrier is too low for the theory, or from a molecule that the method binds by under 3kT. They haven't been checked against measurements, and aren't rates of growth or etching.", "tables": [{"of": "From intermediate 1 over saddle 2. The products lie above this saddle, so the whole step can be far slower.", "rates": [{"celsius": 100, "log10_per_second": {"r²SCAN+rVV10": -11.4, "HSE06-D3(BJ)": -12.8, "rev-vdW-DF2": -9.4, "RPBE": -8.8, "ωB97M-V": -11.7}, "spread_in_decades": 3.4}, {"celsius": 200, "log10_per_second": {"r²SCAN+rVV10": -6.0, "HSE06-D3(BJ)": -7.1, "rev-vdW-DF2": -4.4, "RPBE": -4.0, "ωB97M-V": -6.2}, "spread_in_decades": 2.7}, {"celsius": 300, "log10_per_second": {"r²SCAN+rVV10": -2.5, "HSE06-D3(BJ)": -3.4, "rev-vdW-DF2": -1.1, "RPBE": -0.8, "ωB97M-V": -2.6}, "spread_in_decades": 2.3}, {"celsius": 400, "log10_per_second": {"r²SCAN+rVV10": 0.1, "HSE06-D3(BJ)": -0.7, "rev-vdW-DF2": 1.2, "RPBE": 1.5, "ωB97M-V": -0.1}, "spread_in_decades": 1.9}]}, {"of": "Backwards from intermediate 1 over saddle 1.", "rates": [{"celsius": 100, "log10_per_second": {"r²SCAN+rVV10": -5.9, "HSE06-D3(BJ)": -6.5, "rev-vdW-DF2": -4.0, "RPBE": -2.2, "ωB97M-V": -5.6}, "spread_in_decades": 2.5}, {"celsius": 200, "log10_per_second": {"r²SCAN+rVV10": -2.1, "HSE06-D3(BJ)": -2.6, "rev-vdW-DF2": -0.6, "RPBE": 0.9, "ωB97M-V": -1.9}, "spread_in_decades": 2.0}, {"celsius": 300, "log10_per_second": {"r²SCAN+rVV10": 0.4, "HSE06-D3(BJ)": 0.0, "rev-vdW-DF2": 1.6, "RPBE": 2.8, "ωB97M-V": 0.6}, "spread_in_decades": 1.6}, {"celsius": 400, "log10_per_second": {"r²SCAN+rVV10": 2.1, "HSE06-D3(BJ)": 1.8, "rev-vdW-DF2": 3.2, "RPBE": 4.2, "ωB97M-V": 2.3}, "spread_in_decades": 1.4}]}]}, "notes": ["A separate search over sites and conformers found no product of this equation alone that lies more than 0.05 eV below this path's."], "states": {"about": "All of these are r²SCAN+rVV10's, unless a key names another method. An atom's number is its place in the cell, and a bonded neighbour is any atom within about 1.3 times the sum of the covalent radii, which at a saddle can be a mere contact. Energies count from the surface before the step, with any arriving gas far away. An imaginary wavenumber is from DFT's curvature along a direction that the optimiser's model gave, so its size is a lower limit. Stiff vibrations are the harmonic ones above 1300 cm⁻¹, of the atoms around the reacting bonds alone. A slab's gap and edges are those of the whole thin slab at its k-points, surface states and underside included, so they aren't the material's own. Where a molecule has no bound empty level, its LUMO is a state of its box. The dipole is the whole cell's, and is positive where its positive end is on top.", "in_order": [{"state": "the surface before the step", "is": "a minimum", "lengths_Å": {"O103–H109": 0.96}, "stiff_vibrations_per_cm": [3830, 3832], "bonded_neighbours_Å": {"O103": "H109 0.96, Zn97 2.09, Zn92 2.20, Zn95 2.20", "O106": "H112 0.96, Zn102 2.09, Zn92 2.20, Zn94 2.21", "H109": "O103 0.96"}, "bader_charges_e": {"O103": -1.25, "O106": -1.25, "H109": 0.54}, "gap_eV": {"r²SCAN+rVV10": 1.57, "HSE06-D3(BJ)": 2.86}, "band_edges_from_the_vacuum_eV": {"r²SCAN+rVV10": {"highest_filled": -4.23, "lowest_empty": -2.67}, "HSE06-D3(BJ)": {"highest_filled": -4.99, "lowest_empty": -2.13}}, "dipole_e_Å": 0.35}, {"state": "the arriving gas", "is": "a molecule of GaCl₃", "lengths_Å": {"Ga115–Cl116": 2.1}, "bonded_neighbours_Å": {"Ga115": "Cl116 2.10, Cl117 2.10, Cl118 2.10", "Cl116": "Ga115 2.10"}, "bader_charges_e": {"Ga115": 1.61, "Cl116": -0.54}, "homo_lumo_gap_eV": {"r²SCAN+rVV10": 5.66, "HSE06-D3(BJ)": 6.6}}, {"state": "the adsorbed complex", "is": "a minimum off the path, the lowest that was found with the gas whole, which may lie at another site", "energy_eV": -3.12, "lengths_Å": {"Ga115–Cl116": 2.27, "Ga115–O106": 1.81, "Cl116–Zn102": 2.49}, "stiff_vibrations_per_cm": [2669, 3828], "bonded_neighbours_Å": {"Zn102": "O84 1.92, O85 1.93, O90 1.93, Cl116 2.49", "O106": "H112 1.02, Ga115 1.81, Zn94 2.01", "Ga115": "O106 1.81, Cl118 2.13, Cl117 2.23, Cl116 2.27", "Cl116": "Ga115 2.27, Zn102 2.49"}, "bader_charges_e": {"Zn102": 1.26, "O106": -1.29, "Ga115": 1.74, "Cl116": -0.64, "sum over the atoms from the gas": -0.13}, "gap_eV": {"r²SCAN+rVV10": 1.64, "HSE06-D3(BJ)": 2.95}, "dipole_e_Å": -0.65, "other_bonds_since_the_reactants": "Zn92–Cl117 and Zn102–Cl116 formed, and Zn92–O106, Zn94–O105 and Zn102–O106 parted"}, {"state": "the path's start", "is": "a minimum", "energy_eV": -2.76, "lengths_Å": {"H109–Cl116": 3.05, "Ga115–O103": 1.82, "O103–H109": 1.0, "Ga115–O106": 3.5, "Ga115–Cl116": 2.16}, "other_bonds_since_the_reactants": "Zn92–Cl118, Zn96–O106 and Zn97–O106 formed, and Zn92–O103, Zn92–O106, Zn93–O107, Zn94–O106 and Zn95–O103 parted"}, {"state": "saddle 1", "is": "a saddle", "energy_eV": -2.61, "lengths_Å": {"H109–Cl116": 2.78, "Ga115–O103": 1.84, "O103–H109": 0.99, "Ga115–O106": 2.6, "Ga115–Cl116": 2.21}, "angles_deg": {"O103–H109–Cl116": 97, "Ga115–Cl116–H109": 55, "H109–O103–Ga115": 110, "Cl116–Ga115–O103": 98}, "imaginary_wavenumber_per_cm": 73, "stiff_vibrations_per_cm": [3301, 3767], "bonded_neighbours_Å": {"O103": "H109 0.99, Ga115 1.84, Zn97 1.98", "O106": "H112 0.96, Zn102 1.98, Zn96 2.26", "H109": "O103 0.99", "Ga115": "O103 1.84, Cl117 2.16, Cl116 2.21, Cl118 2.32", "Cl116": "Ga115 2.21"}, "bader_charges_e": {"O103": -1.27, "O106": -1.25, "H109": 0.62, "Ga115": 1.76, "Cl116": -0.66}, "gap_eV": {"r²SCAN+rVV10": 1.61, "HSE06-D3(BJ)": 2.92}, "dipole_e_Å": -1.05, "other_bonds_since_the_reactants": "Zn92–Cl118 and Zn96–O106 formed, and Zn92–O103, Zn92–O106, Zn93–O107, Zn94–O106 and Zn95–O103 parted"}, {"state": "intermediate 1", "is": "a minimum", "energy_eV": -3.93, "lengths_Å": {"H109–Cl116": 3.99, "Ga115–O103": 1.82, "O103–H109": 0.99, "Ga115–O106": 1.86, "Ga115–Cl116": 5.06}, "stiff_vibrations_per_cm": [3169, 3830], "bonded_neighbours_Å": {"O103": "H109 0.99, Ga115 1.82, Zn97 2.02", "O106": "H112 0.96, Ga115 1.86, Zn102 2.04", "H109": "O103 0.99", "Ga115": "O103 1.82, O106 1.86, Cl117 2.14, Cl118 2.25", "Cl116": "Zn99 2.50, Zn95 2.50, Zn101 2.74"}, "bader_charges_e": {"O103": -1.29, "O106": -1.26, "H109": 0.64, "Ga115": 1.83, "Cl116": -0.69}, "gap_eV": {"r²SCAN+rVV10": 1.65, "HSE06-D3(BJ)": 2.96}, "dipole_e_Å": -0.69, "other_bonds_since_the_reactants": "Zn92–Cl118, Zn95–Cl116, Zn99–Cl116 and Zn101–Cl116 formed, and Zn92–O103, Zn92–O106, Zn93–O107, Zn94–O106 and Zn95–O103 parted"}, {"state": "saddle 2", "is": "a saddle", "energy_eV": -1.95, "lengths_Å": {"H109–Cl116": 1.3, "Ga115–O103": 1.76, "O103–H109": 2.51, "Ga115–O106": 1.88, "Ga115–Cl116": 4.2}, "angles_deg": {"O103–H109–Cl116": 131, "Ga115–Cl116–H109": 13, "H109–O103–Ga115": 85, "Cl116–Ga115–O103": 55}, "imaginary_wavenumber_per_cm": 266, "stiff_vibrations_per_cm": [2682, 3823], "bonded_neighbours_Å": {"O103": "Ga115 1.76, Zn97 1.93", "O106": "H112 0.96, Ga115 1.88, Zn102 2.02", "H109": "Cl116 1.30", "Ga115": "O103 1.76, O106 1.88, Cl117 2.15, Cl118 2.35", "Cl116": "H109 1.30"}, "bader_charges_e": {"O103": -1.27, "O106": -1.26, "H109": 0.36, "Ga115": 1.78, "Cl116": -0.37}, "gap_eV": {"r²SCAN+rVV10": 1.64, "HSE06-D3(BJ)": 2.95}, "dipole_e_Å": -0.7, "other_bonds_since_the_reactants": "Zn92–Cl118 formed, and Zn92–O103, Zn92–O106, Zn94–O106 and Zn95–O103 parted"}, {"state": "the path's end", "is": "a minimum", "energy_eV": -1.98, "lengths_Å": {"H109–Cl116": 1.32, "Ga115–O103": 1.75, "O103–H109": 3.03, "Ga115–O106": 1.88, "Ga115–Cl116": 4.19}, "stiff_vibrations_per_cm": [2355, 3824], "bonded_neighbours_Å": {"O103": "Ga115 1.75, Zn97 1.92", "O106": "H112 0.96, Ga115 1.88, Zn102 2.02", "H109": "Cl116 1.32", "Ga115": "O103 1.75, O106 1.88, Cl117 2.15, Cl118 2.39", "Cl116": "H109 1.32"}, "bader_charges_e": {"O103": -1.26, "O106": -1.26, "H109": 0.38, "Ga115": 1.78, "Cl116": -0.41}, "gap_eV": {"r²SCAN+rVV10": 1.64, "HSE06-D3(BJ)": 2.95}, "dipole_e_Å": -0.69, "other_bonds_since_the_reactants": "Zn92–Cl118 formed, and Zn92–O103, Zn92–O106, Zn94–O106 and Zn95–O103 parted"}, {"state": "the surface after the step", "is": "a minimum", "lengths_Å": {"Ga115–O103": 1.77, "Ga115–O106": 1.9}, "stiff_vibrations_per_cm": [3818], "bonded_neighbours_Å": {"O103": "Ga115 1.77, Zn97 1.97, Zn95 2.21", "O106": "H112 0.96, Ga115 1.90, Zn102 2.04", "Ga115": "O103 1.77, O106 1.90, Cl117 2.15, Cl118 2.29"}, "bader_charges_e": {"O103": -1.28, "O106": -1.26, "Ga115": 1.79}, "gap_eV": {"r²SCAN+rVV10": 1.62, "HSE06-D3(BJ)": 2.93}, "band_edges_from_the_vacuum_eV": {"r²SCAN+rVV10": {"highest_filled": -5.85, "lowest_empty": -4.24}, "HSE06-D3(BJ)": {"highest_filled": -6.69, "lowest_empty": -3.76}}, "dipole_e_Å": -0.62, "other_bonds_since_the_reactants": "Zn92–Cl118 formed, and Zn92–O103, Zn92–O106 and Zn94–O106 parted"}, {"state": "the leaving gas", "is": "a molecule of HCl", "lengths_Å": {"H109–Cl116": 1.28}, "stiff_vibrations_per_cm": [2972], "bonded_neighbours_Å": {"H109": "Cl116 1.28", "Cl116": "H109 1.28"}, "bader_charges_e": {"H109": 0.29, "Cl116": -0.29}, "homo_lumo_gap_eV": {"r²SCAN+rVV10": 7.77, "HSE06-D3(BJ)": 8.29}}]}, "structures": {"about": "Positions in Å of the reacting groups and the atoms that hold them, with the vacuum along +z. The slab is periodic in its plane, so two bonded atoms may be printed a cell apart. The minima and saddles are r²SCAN+rVV10's.", "the path's start": "Zn92 0.89 8.00 15.34; Zn96 -4.79 8.01 15.73; Zn97 -2.03 9.50 15.55; Zn102 -2.09 6.56 15.37; O103 -1.27 10.06 17.33; O106 -2.94 7.76 16.73; H109 -0.95 11.01 17.25; H112 -2.81 7.75 17.69; Ga115 -0.39 9.19 18.66; Cl116 1.06 10.55 19.50; Cl117 -1.79 8.18 19.96; Cl118 0.82 7.51 17.69", "saddle 1": "Zn92 0.85 7.98 15.36; Zn96 -4.76 8.01 15.73; Zn97 -2.01 9.61 15.34; Zn102 -2.07 6.56 15.42; O103 -1.77 10.07 17.25; O106 -2.87 7.61 16.91; H109 -1.22 10.89 17.30; H112 -3.15 7.12 17.69; Ga115 -1.16 8.81 18.44; Cl116 0.40 10.06 19.40; Cl117 -2.39 7.87 19.94; Cl118 0.27 7.21 17.56", "saddle 2": "Zn92 0.87 8.02 15.38; Zn96 -4.95 8.03 15.57; Zn97 -1.90 9.66 15.44; Zn102 -2.02 6.49 15.32; O103 -0.91 9.82 17.09; O106 -2.00 6.97 17.29; H109 1.47 9.97 17.90; H112 -2.46 6.45 17.95; Ga115 -0.99 8.36 18.07; Cl116 2.28 10.98 17.98; Cl117 -1.44 8.27 20.17; Cl118 1.18 7.54 17.76", "the path's end": "Zn92 0.88 8.03 15.35; Zn96 -4.96 8.03 15.57; Zn97 -1.92 9.67 15.42; Zn102 -2.01 6.49 15.33; O103 -1.02 9.86 17.10; O106 -1.82 6.90 17.31; H109 1.88 9.72 17.94; H112 -2.19 6.32 17.98; Ga115 -0.98 8.40 18.07; Cl116 2.33 10.97 17.94; Cl117 -1.37 8.25 20.18; Cl118 1.30 7.74 17.77"}, "notes_on_the_results": {"doubts": ["At saddle 2 none of the step's own bonds is clearly forming or breaking: each is either well beyond a bond's length or little changed by the unstable mode, in which H109 moves most. So it's either a very loose saddle or that of another motion on the way, such as a group's turning. Values that rest on it are this path's, and a better path may lie lower.", "The barrier counts from a well 0.81 eV below the whole adsorbed gas, in which a ligand has passed to the surface (Zn95–Cl116 and Zn99–Cl116 formed). It isn't that of a direct exchange."]}, "run_times": ["search for the step's paths with the learned potential PET-MAD and D3(BJ) (118 atoms): 5,363 s on 16 vCPUs (AMD EPYC).", "first guesses at the step's saddles with the learned potential PET-MAD and D3(BJ) (118 atoms): 468 s on 16 vCPUs (AMD EPYC).", "searches for saddles and their ends with a learned potential, and not DFT, 3 runs (118 atoms): 35 to 401 s each on one shared H100.", "turning groups about their bonds, with no energies: 1 s on 4 vCPUs (Intel Xeon).", "relaxations with a learned potential, and not DFT, 2 runs (116 to 118 atoms): 40 to 43 s each on one shared H100.", "checks of the proposed structures with the learned potential PET-MAD and D3(BJ), 2 runs (118 atoms): 34 to 243 s each on 8 vCPUs (AMD EPYC, Intel Xeon).", "r²SCAN+rVV10 relaxation in our DFT code, with the learned potential PET-MAD choosing the steps, 12 runs (114 to 118 atoms): 33 to 262 s each on 16 vCPUs (AMD EPYC, Intel Xeon).", "r²SCAN+rVV10 single point in our DFT code, with a search for lower electronic states, 17 runs (114 to 118 atoms): 41 to 212 s each on 16 vCPUs (AMD EPYC, AMD EPYC 9R45, Intel Xeon).", "r²SCAN+rVV10 relaxation of a molecule in our DFT code, with the learned potential PET-MAD choosing the steps, 2 runs (2 to 4 atoms): 16 to 26 s each on 8 vCPUs (AMD EPYC, Intel Xeon).", "r²SCAN+rVV10 single point of a molecule in our DFT code, with a search for lower electronic states, 2 runs (2 to 4 atoms): 29 to 47 s each on 8 vCPUs (Intel Xeon).", "r²SCAN+rVV10 search for saddles and their ends in our DFT code, with the learned potential PET-MAD choosing the steps, 3 runs (118 atoms): 914 to 1,946 s each on 16 vCPUs (AMD EPYC, Intel Xeon).", "search for the lowest product with the learned potential PET-MAD and D3(BJ) (118 atoms): 503 s on 16 vCPUs (AMD EPYC).", "rev-vdW-DF2 single point of a molecule in our DFT code, with a search for lower electronic states, 2 runs (2 to 4 atoms): 16 to 19 s each on 8 vCPUs (AMD EPYC).", "RPBE single point of a molecule in our DFT code, with a search for lower electronic states, 2 runs (2 to 4 atoms): 10 to 12 s each on 8 vCPUs (AMD EPYC).", "HSE06-D3(BJ) single point of a molecule in our DFT code, with a search for lower electronic states, 2 runs (2 to 4 atoms): 23 to 34 s each on 8 vCPUs (AMD EPYC, Intel Xeon).", "ωB97M-V single point of a molecule in our DFT code, with a search for lower electronic states, 2 runs (2 to 4 atoms): 36 to 46 s each on 8 vCPUs (AMD EPYC).", "rev-vdW-DF2 single point in our DFT code, with a search for lower electronic states (114 atoms): 48 s on 16 vCPUs (AMD EPYC).", "RPBE single point in our DFT code, with a search for lower electronic states (114 atoms): 33 s on 16 vCPUs (AMD EPYC).", "HSE06-D3(BJ) single point in our DFT code, with a search for lower electronic states (114 atoms): 16 s on one H200.", "ωB97M-V single point in our DFT code, with a search for lower electronic states (114 atoms): 21 s on one H200.", "rev-vdW-DF2 single points on 6 structures in our DFT code, with a search for lower electronic states (118 atoms): 259 s on 16 vCPUs (AMD EPYC).", "RPBE single points on 6 structures in our DFT code, with a search for lower electronic states (118 atoms): 180 s on 16 vCPUs (AMD EPYC).", "HSE06-D3(BJ) single points on 6 structures in our DFT code, with a search for lower electronic states (118 atoms): 2,286 s on 16 vCPUs (AMD EPYC).", "ωB97M-V single points on 6 structures in our DFT code, with a search for lower electronic states (118 atoms): 155 s on one H100.", "r²SCAN+rVV10 force constants by finite differences in our DFT code, 7 runs (114 to 118 atoms): 477 to 1,243 s each on 16 vCPUs (AMD EPYC, Intel Xeon).", "r²SCAN+rVV10 force constants by finite differences in our DFT code, 2 runs (2 to 4 atoms): 30 to 185 s each on 8 vCPUs (AMD EPYC, Intel Xeon)."]}